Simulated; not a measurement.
{"formula": "Sc2AgZn3", "space_group": "Fmmm", "property": "Bader charges", "method": {"name": "r²SCAN, with Bader's analysis of the density", "program": "our DFT code", "known_error": "In our tests on over 100 crystals, our DFT code's and VASP's mean charges of an element differed by 0.01 e in the median, and by about 0.3 e at most, in perchlorates, where our DFT code's match a calculation with all the electrons."}, "notes": ["Sites are numbered by element in the order of the structure's list, and are given only where an element's atoms differ by 0.05 e or more.", "A Bader charge is not an oxidation state: in a salt it's usually smaller, and in an alloy it also counts how the atoms share the space.", "Our own script averages the atoms' charges, and gives any maximum of the density on a bond between two like atoms of a non-metal or metalloid to those atoms.", "Electrons between the atoms, as in an electride, count as an atom's unless the density has a maximum there."], "values": {"mean_charges_e": {"Sc": 1.53, "Ag": -1.13, "Zn": -0.65}, "charges_of_unlike_sites_e": {"Zn1": -0.61, "Zn2": -0.66}, "mean_basin_volumes_Å3": {"Sc": 11.9, "Ag": 23.8, "Zn": 19.3}}, "structure": {"cell": {"a": 6.28, "b": 8.813, "c": 15.274}, "sites": [["Sc", "8f", 0.25, 0.25, 0.25], ["Sc", "8g", 0.2491, 0, 0], ["Ag", "8i", 0, 0, 0.1669], ["Zn", "8i", 0, 0, 0.3366], ["Zn", "16m", 0, 0.2453, 0.4183]], "relaxed_in": "r²SCAN", "starting_structure": "a calculated one from the Alexandria database"}, "ground_state": {"method": "r²SCAN", "program": "our DFT code", "energy_above_hull_meV_per_atom": 34, "magnetic_order": "none"}, "run_times": {"this_property": ["Our DFT code, r²SCAN single point with Bader charges (12 atoms, 504 k-points): 15 s on 16 vCPUs (AMD EPYC)."]}}